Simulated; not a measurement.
{"formula": "CoFe2Se4", "space_group": "C2/m", "property": "plasma frequency and Fermi velocity", "method": {"name": "r²SCAN", "program": "The DFT code and BoltzTraP2 26.3.1", "known_error": "In our tests on 28 metals, its plasma frequencies missed the measured ones by 13% in the median and were mostly too high, most of all in the magnets Fe and FeSn, at 1.7 and 2.6 times the measured."}, "notes": ["BoltzTraP2 interpolated the bands from 1080 irreducible k-points. The sums over the Fermi surface are at 300 K, without spin–orbit coupling, averaged over magnetic domains. The plasma frequency is Drude's, unscreened. All electrons are taken to have one mean free path λ, which isn't calculated. Correlations that make electrons heavier are left out.", "These are the figures of the magnetic order that is given, and can change much with that order.", "The remaining notes are on the crystal's structure and ground state.", "Without a U, r²SCAN can turn an insulating sulfide or selenide with moments into a metal, as r²SCAN did GaV₄S₈ in our tests, though most such metals had no gap in HSE06 either.", "r²SCAN can give a metal moments that are too large, or that the real one lacks, and can choose the wrong order."], "caution": "The crystal's structure or ground state is in some doubt; see the notes after the results.", "structure": {"cell": {"a": 14.814, "b": 3.374, "c": 7.091, "beta": 128.98}, "sites": [["Co", "2a", 0, 0, 0], ["Fe", "4i", 0.2282, 0, 0.3086], ["Se", "4i", 0.1222, 0, 0.4728], ["Se", "4i", 0.3797, 0, 0.0139]], "relaxed_in": "r²SCAN", "starting_structure": "a calculated one from the Materials Project"}, "values": {"plasma_frequency_eV": 1.69, "rms_fermi_velocity_1e5_m_per_s": 2.58, "resistivity_times_mean_free_path_1e-16_ohm_m2": 48.2, "lowest_plasma_frequency_eV": 0.81, "highest_plasma_frequency_eV": 2.03, "resistivity_times_mean_free_path_along_best_axis_1e-16_ohm_m2": 35.5, "resistivity_times_mean_free_path_along_worst_axis_1e-16_ohm_m2": 149}, "ground_state": {"method": "r²SCAN", "program": "dft", "energy_above_hull_meV_per_atom": 99, "magnetic_order": "antiferromagnetic", "kind_of_order_is_decided_in_this_method": false}, "notes_on_the_results": {"notes": ["The plasma frequency is 2.03 eV at 24° from the normal to the ab plane, 1.94 along b and 0.81 at 24° from a, with a root mean square of 1.69.", "The resistivity times λ is 35.5 × 10⁻¹⁶ Ω m² at 23° from the normal to the ab plane, 36.5 along b and 149 at 23° from a, with a harmonic mean of 48.2.", "The remaining notes are on the crystal's structure and ground state.", "The crystal's relaxation moved far from the starting structure.", "Another structure of this formula, one from the Materials Project in space group Cm, lies 8 meV per atom below the crystal.", "The magnetic order is undecided, since the lowest states are too close to rank with confidence.", "In its magnetic order, a distortion strains the crystal by up to 0.3% and shifts atoms by up to 0.03 Å, which is averaged out in the structure that is given."]}, "run_times": {"this_property": ["r²SCAN single point with band energies, 6 runs (14 atoms, 384 k-points, spin-polarised): from 2.5 min (bands at 320 k-points) to 7.0 min (bands at 148 k-points) on 16 vCPUs, summing to 24 min.", "BoltzTraP2, band interpolation and Boltzmann transport, 3 runs (14 atoms, 10 bands): from 3 s (148 irreducible k-points) to 5 s (1,080 irreducible k-points) on 4 vCPUs (AMD EPYC), summing to 11 s.", "Together these used 6.3 vCPU-hours."]}}